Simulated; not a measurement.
{"formula": "C24H24CuN6O8S2", "space_group": "P-1", "property": "orbital make-up of the electronic states", "method": {"name": "r²SCAN+rVV10, with Löwdin's projections of the states", "program": "our DFT code", "known_error": "In our tests on 61 crystals, our DFT code and VASP agreed within 0.05 eV on a centre and 1 point on a share nine times in ten, but another choice of orbitals often changes a share by 10 to 60% of itself, and typically moves a centre by 0.1 eV, or by 0.3 for an early metal's d and 0.7 for a metal's p."}, "notes": ["Our DFT code projects the states on free atoms' orbitals, made orthogonal by Löwdin's method, and our own script averages over energy, so counts and shares are approximate.", "A shell's centre is the mean energy of the middle 80% of its filled states, over all its element's atoms, and its marks are the means around their 10% and 90% points. Its count includes its share of the bonds, so a formally empty shell has one too.", "Energies are from the valence-band top, and states are counted down to −12 eV. A shell may have gaps between its marks, so its centre is a mean and needn't be a level. Weight in a distant band can pull a mark far out, and the centre too.", "The shares of the highest filled and the lowest empty state are means over any states that are degenerate with them. Those within 0.3 eV can differ, since a flatter band nearby can outweigh that state.", "The rest of the states lies in shells that aren't named, such as most elements' outer s, or in no orbital, as between the atoms. Most metals' empty p shells aren't projected on, so their neighbours' counts and shares take in part of that weight.", "The remaining notes are on the crystal's structure and ground state.", "r²SCAN binds monovalent Cu in oxides too weakly against divalent Cu and the metal, by about 0.1 eV for each Cu atom in our test against measurement. So it makes Cu₂O unstable against CuO and Cu, though the real one is stable.", "Without a U, the gap in r²SCAN+rVV10 of a compound with moments on an open d shell can be several times too narrow.", "r²SCAN+rVV10 can choose the wrong magnetic order, or give one to a crystal that really has none."], "caution": "Some of these results are doubtful; see the notes after them.", "structure": {"cell": {"a": 5.799, "b": 6.892, "c": 15.115, "alpha": 100.84, "beta": 98.94, "gamma": 95.57}, "sites": [["N", "2i", 0.1565, 0.1606, 0.9196], ["N", "2i", 0.1622, 0.8079, 0.5548], ["N", "2i", 0.3588, 0.7727, 0.5342], ["H", "2i", -0.0142, 0.549, 0.4163], ["H", "2i", -0.0147, 0.4064, 0.2521], ["H", "2i", 0.083, 0.2902, 0.9224], ["H", "2i", 0.181, 0.0348, 0.3841], ["H", "2i", 0.1897, 0.8715, 0.2233], ["H", "2i", 0.2506, 0.7237, 0.0335], ["H", "2i", 0.3248, 0.194, 0.955], ["H", "2i", 0.2883, 0.7507, 0.9377], ["H", "2i", 0.2889, 0.3515, 0.7142], ["H", "2i", 0.2865, 0.2176, 0.5484], ["H", "2i", 0.5017, 0.9811, 0.8595], ["H", "2i", 0.5134, 0.8255, 0.6992], ["Cu", "1a", 0, 0, 0], ["C", "2i", 0.0307, 0.0266, 0.3303], ["C", "2i", 0.0363, 0.9369, 0.2409], ["C", "2i", 0.1422, 0.5709, 0.3868], ["C", "2i", 0.1427, 0.4917, 0.2958], ["C", "2i", 0.1577, 0.0688, 0.8272], ["C", "2i", 0.1697, 0.8918, 0.6473], ["C", "2i", 0.3471, 0.6806, 0.4421], ["C", "2i", 0.3476, 0.5237, 0.26], ["C", "2i", 0.3542, 0.9805, 0.8058], ["C", "2i", 0.3612, 0.8932, 0.7165], ["C", "2i", 0.446, 0.373, 0.685], ["C", "2i", 0.4454, 0.2975, 0.5931], ["O", "2i", 0.1894, 0.5575, 0.0944], ["O", "2i", 0.2244, 0.2267, 0.1225], ["O", "2i", 0.2674, 0.8274, 0.9968], ["O", "2i", 0.4208, 0.5458, 0.8746], ["S", "2i", 0.3375, 0.433, 0.1421]], "relaxed_in": "r²SCAN+rVV10", "starting_structure": "a measured one from the Crystallography Open Database"}, "values": {"filled_shells": {"N 2p": {"electrons_per_atom": 3.4, "centre_eV": -5.32, "lower_mark_eV": -9.2, "upper_mark_eV": -0.5}, "H 1s": {"electrons_per_atom": 0.6, "centre_eV": -6.64, "lower_mark_eV": -10.2, "upper_mark_eV": -3.5}, "Cu 3d": {"electrons_per_atom": 9.3, "centre_eV": -2.2, "lower_mark_eV": -4.7, "upper_mark_eV": -0.8}, "C 2p": {"electrons_per_atom": 2.8, "centre_eV": -5.14, "lower_mark_eV": -9.9, "upper_mark_eV": -1.4}, "O 2p": {"electrons_per_atom": 4.9, "centre_eV": -4.39, "lower_mark_eV": -8.3, "upper_mark_eV": -1.9}, "S 3p": {"electrons_per_atom": 1.4, "centre_eV": -7.31, "lower_mark_eV": -9.7, "upper_mark_eV": -4.8}}, "shares_within_0.3_eV_of_the_valence_band_top_percent": {"N 2p": 48, "C 2p": 30, "Cu 3d": 6, "O 2p": 3, "H 1s": 1, "the rest": 13}, "shares_within_0.3_eV_of_the_conduction_band_bottom_percent": {"Cu 3d": 55, "N 2p": 18, "C 2p": 12, "O 2p": 9, "the rest": 5}, "shares_of_the_highest_filled_state_percent": {"C 2p": 44, "N 2p": 36, "Cu 3d": 6, "O 2p": 5, "H 1s": 1, "the rest": 8}, "shares_of_the_lowest_empty_state_percent": {"Cu 3d": 56, "N 2p": 16, "C 2p": 12, "O 2p": 10, "the rest": 6}, "other_spins_edge_below_the_valence_band_top_eV": 0.14, "other_spins_edge_above_the_conduction_band_bottom_eV": 0.85, "top_and_bottom_have_opposite_spins": true}, "ground_state": {"method": "r²SCAN+rVV10", "program": "our DFT code", "energy_above_hull_meV_per_atom": 249, "magnetic_order": "ferromagnetic", "kind_of_order_is_decided_in_this_method": false}, "notes_on_the_results": {"notes": ["What a shell has below the lowest energy that is counted, as in the 2s bands of N, O and F, is left out, so its count can be short. That limit may run through a band here, so the marks and centres of H 1s may depend on it.", "The remaining notes are on the crystal's structure and ground state.", "The magnetic order is undecided, since the lowest states are too close to rank with confidence.", "The gap depends on the order: in r²SCAN+rVV10 and on the same k-points, another state, with opposed spins and no net moment, has a gap that is 0.09 eV wider."]}, "run_times": {"this_property": ["Our DFT code, r²SCAN+rVV10 single point with density of states (65 atoms, 60 k-points, 360-point k-mesh for the density of states, spin-polarised): 5.8 min on 16 vCPUs (AMD EPYC)."]}}